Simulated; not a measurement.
{"film": "amorphous Al₃O₃N", "guest": "Pb", "charge": "+2", "method": "Plane-wave PAW DFT in our DFT code, at Γ, in fixed periodic cells with one added atom of the guest. Many starts were proposed by a learned potential, and r²SCAN found every structure here, with a cutoff of 330 eV, coarse grids and a held total spin. Energies are single points at those structures, with a free spin and the program's search for lower electronic states, in r²SCAN, r²SCAN+rVV10 and PBEsol at 570 eV, and in HSE06 and DD-PBE0 at 510 eV. (The cutoffs are smooth, and the program's warnings quote their upper ends, 10% higher.) Another method may prefer another site, spin or path than r²SCAN's. DD-PBE0 is PBE0 with 1/ε∞ of exact exchange, here 0.31. A full shell with a wide gap was tested for a magnetic state only in r²SCAN. There is no spin–orbit coupling, and no thermal or zero-point term. A cell's highest filled and lowest empty Kohn–Sham levels are given where they lie at the guest, shifted for its images, which can put them outside the gap.", "cells": "The film is modelled by 6 periodic cells, with no surface, which were chosen from 12 for a low energy and a wide gap. First the learned potential PET-MAD-S 1.6 quenched them from the melt at a median rate of about 60 K/ps, with springs to keep hot anions from pairing. r²SCAN, in an earlier build of our DFT code, then aged each by keeping whichever of over 100 local disturbances lowered it, and r²SCAN+rVV10 relaxed it to zero stress. This record uses 2 of them.", "check_against_measurements": "This film and charge haven't been checked. In the method's main check, which it missed, singly charged ions' barriers in SiO₂ and As₂Se₃ were about a quarter too low. Six looser comparisons were from 56% too low to 31% too high, and four disputed or doubtful measurements were missed by factors of 2 to 9.", "known_errors": "Cells' barriers scatter by a median 21% of their mean. A missed chain leaves a barrier too high, and a missed site too low. Searched twice as hard from another seed, 11 barriers under 2.8 eV moved by a mean of 7% (37% at worst). Higher ones are usually too high: 11 moved by a mean of 12% (39% at worst), mostly downwards. The RPA, at r²SCAN's structures, differed from 113 full shells' barriers by a mean of 4%, and VASP's r²SCAN from 14 barriers by 1%. In cells four times as large, 9 barriers at charge +1 moved by a mean of 1.4%, and 3 other saddles weren't found again. Real films have rarer and deeper traps, and other defects, than a few small cells do.", "film_alone": {"atoms_in_a_cell": {"Al": 48, "N": 16, "O": 48}, "density_g_per_cm3": 3.19, "r²SCAN_permittivity_at_Γ_as_a_median_of_three_cells": {"static": 8.93, "optical": 3.19}, "gap_at_Γ_eV": {"r²SCAN": 3.8, "r²SCAN+rVV10": 3.74, "PBEsol": 3.14, "HSE06": 4.7, "DD-PBE0": 5.99}}, "definitions": "A cell's barrier is the highest top on the lowest chain of hops found that takes the guest from its lowest site to a site at least 10 Å away, and counts from the lowest site. The search, in r²SCAN, pulled the guest from the low sites in many directions, ran elastic bands between some of them, converged the saddles that mattered, and relaxed to both sides of each. The other methods were run only at the first site and r²SCAN's one or two highest tops, so they can miss their own highest. It's that atom's own barrier, with no field and no other defect. The charge is the whole cell's, and the barrier has no correction for its images. The film's strain energy is that of its atoms as they stand, with the guest taken away, over the untouched film. Its lasting change compares the last site with the first, each emptied and relaxed. Two of the film's atoms count as bonded up to 0.33 Å over their covalent radii's sum, unless both are Si, Ge, B or P and they share two or more N, O or C neighbours. A bond is listed as broken or made only if their distance also changes by over 0.5 Å, and a metal's contacts with metals, Si or Ge aren't listed.", "this_charge's_mean_energy_over_the_stablest_at_mid-gap_eV": {"r²SCAN": 0.0, "HSE06": 0.0}, "mean_barrier_eV": {"r²SCAN": 4.16, "r²SCAN+rVV10": 4.17, "PBEsol": 4.0, "HSE06": 4.1, "DD-PBE0": 4.11}, "methods_spread_percent_of_r²SCAN's": 4, "methods_agree_on_the_cells'_order": true, "rates": {"about": "log₁₀ of the rate a second of such a move, from each method's mean barrier, with an assumed prefactor of 10¹³ a second, no field, and the film and the charge unchanged. An error of 0.2 eV is 1.5 powers of ten at 400 °C.", "100 °C": {"r²SCAN": -43.2, "r²SCAN+rVV10": -43.3, "PBEsol": -41.0, "HSE06": -42.4, "DD-PBE0": -42.5, "r²SCAN's_slowest_and_fastest_cells": [-50.9, -35.6]}, "400 °C": {"r²SCAN": -18.1, "r²SCAN+rVV10": -18.2, "PBEsol": -16.9, "HSE06": -17.7, "DD-PBE0": -17.8, "r²SCAN's_slowest_and_fastest_cells": [-22.4, -13.9]}}, "by_cell": {"cell 1": {"search": "7 paths that a learned potential proposed, 238 pulls and 11 bands met 90 sites and 30 converged saddles, in 8,637 force calls, of which the last 4,679 gained little or nothing.", "barrier_eV": {"r²SCAN": 4.73, "r²SCAN+rVV10": 4.75, "PBEsol": 4.52, "HSE06": 4.66, "DD-PBE0": 4.67}, "r²SCAN": {"lowest_site": {"film's_bonds_changed": {"broken": {"Al–N": 1, "Al–O": 2}, "made": {"Al–O": 2}}, "neighbours_Å": "N 2.19, O 2.42, O 2.52", "guest's_Bader_charge_e": 1.25, "cell's_moment_μB": 0, "film's_strain_energy_eV": 3.19, "atoms_within_3.6_Å_of_the_guest_xyz": "N -0.42 1.98 0.84; O -1.89 -0.40 -1.46; O -1.56 -1.04 1.69; O 0.76 0.29 -2.65; O 1.15 0.53 2.53; O 0.72 -2.01 1.86; O 2.20 1.45 -1.04; Al -0.76 -0.60 -2.79; Al -0.20 -0.70 2.99; Al -0.88 -2.67 1.32; Al 2.39 -0.18 -2.03; Al 0.96 2.23 1.99; O -0.68 -3.20 -0.39; Al -0.40 3.43 -0.26; Al -1.75 2.09 2.17; Al 1.28 2.06 -2.55"}, "highest_top": {"distance_from_the_lowest_site_Å": 7.0, "film's_bonds_changed_since_then": {"broken": {"Al–O": 4, "Al–N": 2}, "made": {"Al–N": 1, "Al–O": 3}}, "neighbours_Å": "O 2.22, N 2.38, O 2.52, N 2.58, N 2.66, Al 2.69, Al 2.77", "guest's_Bader_charge_e": 1.13, "cell's_moment_μB": 0, "highest_filled_level": {"over_the_film's_valence_edge_eV": -0.15, "share_on_the_guest": 0.21}, "film's_strain_energy_eV": 6.33, "atoms_within_3.6_Å_of_the_guest_xyz": "O 0.17 -0.88 2.03; N -1.96 1.08 0.81; O 2.04 0.26 -1.44; N -0.65 0.93 -2.31; N 1.80 1.57 1.17; Al -2.23 1.10 -1.03; Al 1.09 -2.17 1.21; O 0.79 -2.59 -0.44; Al 2.74 0.34 0.22; O -0.13 3.10 0.23; Al -1.16 2.52 1.56; O 2.73 -1.34 0.95; Al 1.28 2.00 -2.14; Al -2.69 -0.23 1.77; O -2.58 -1.81 0.97; Al -0.21 -0.65 -3.34; Al -0.28 0.10 3.50"}, "hops": [{"top_eV": 1.87, "neighbours_at_the_top_Å": "N 2.16, O 2.38, O 2.41, O 2.53", "next_site_eV": 0.66, "neighbours_there_Å": "O 2.27, N 2.28, O 2.36", "guest_moves_Å": 2.5, "film's_largest_move_Å": 1.4, "lesser_sites_passed": 2}, {"top_eV": 4.02, "neighbours_at_the_top_Å": "N 2.13, O 2.43, N 2.44, Al 2.70, Al 2.71, N 2.76, Al 2.94", "next_site_eV": 1.25, "neighbours_there_Å": "O 2.25, N 2.44, N 2.60, O 2.71, O 2.72, Al 3.13", "guest_moves_Å": 4.8, "film's_largest_move_Å": 2.4, "lesser_sites_passed": 3}, {"top_eV": 4.73, "neighbours_at_the_top_Å": "O 2.22, N 2.38, O 2.52, N 2.58, N 2.66, Al 2.69, Al 2.77", "next_site_eV": 2.58, "neighbours_there_Å": "O 2.26, O 2.49, N 2.63, O 2.67, N 2.71, Al 2.80, Al 3.01", "guest_moves_Å": 2.2, "film's_largest_move_Å": 2.9, "lesser_sites_passed": 5}, {"top_eV": 3.63, "neighbours_at_the_top_Å": "O 2.23, O 2.38, O 2.53, N 2.54, Al 2.90", "next_site_eV": 2.29, "neighbours_there_Å": "O 2.31, O 2.35, O 2.40, O 2.45, O 2.58, N 2.64, Al 2.77, Al 2.81", "guest_moves_Å": 2.3, "film's_largest_move_Å": 1.3}, {"top_eV": 4.05, "neighbours_at_the_top_Å": "O 2.20, O 2.21, O 2.45, O 2.57, Al 2.65", "next_site_eV": 1.76, "neighbours_there_Å": "O 2.22, O 2.29, O 2.29, O 2.60, Al 2.83", "guest_moves_Å": 3.0, "film's_largest_move_Å": 2.4, "lesser_sites_passed": 4}, {"top_eV": 2.64, "neighbours_at_the_top_Å": "O 2.22, O 2.31, O 2.41, N 2.43, O 2.50", "next_site_eV": 0.01, "neighbours_there_Å": "N 2.19, O 2.31, O 2.43", "guest_moves_Å": 2.9, "film's_largest_move_Å": 1.9, "lesser_sites_passed": 1}], "film's_bonds_changed_at_the_end": {"broken": {"Al–O": 3}, "made": {"Al–O": 2}}, "lasting_change_in_the_film_eV": 0.94}}, "cell 2": {"search": "4 paths that a learned potential proposed, 355 pulls and 13 bands met 142 sites and 52 converged saddles, in 16,143 force calls, of which the last 4,871 gained little or nothing.", "barrier_eV": {"r²SCAN": 3.6, "r²SCAN+rVV10": 3.59, "PBEsol": 3.47, "HSE06": 3.55, "DD-PBE0": 3.54}, "r²SCAN": {"lowest_site": {"film's_bonds_changed": {"broken": {"Al–N": 1, "Al–O": 1}, "made": {"Al–O": 3, "Al–N": 1}}, "neighbours_Å": "O 2.50, O 2.53, O 2.64, N 2.71, Al 2.94", "guest's_Bader_charge_e": 1.35, "cell's_moment_μB": 0, "film's_strain_energy_eV": 2.24, "atoms_within_3.6_Å_of_the_guest_xyz": "O -1.55 -1.55 1.21; O 0.07 0.44 -2.49; O 1.22 -1.86 1.42; N 0.56 2.57 0.61; O -1.45 1.13 2.14; O -2.50 -0.44 -1.28; O -1.72 2.00 -1.10; O 2.82 -0.47 -0.17; Al 0.16 1.85 2.28; O 1.48 0.60 2.49; Al -1.65 0.73 -2.37; Al 0.28 -2.98 0.46; Al -2.33 -2.11 -0.31; N -0.81 -2.98 -1.02; Al 2.75 -0.48 1.73; Al -0.24 3.10 -1.10; Al -2.12 -0.50 2.53; O 1.68 -1.76 -2.33; Al 1.58 -0.18 -3.17"}, "highest_top": {"distance_from_the_lowest_site_Å": 8.4, "film's_bonds_changed_since_then": {"broken": {"Al–O": 9, "Al–N": 1}, "made": {"Al–O": 5, "Al–N": 2}}, "neighbours_Å": "O 2.17, O 2.20, O 2.21, O 2.60, Al 2.79", "guest's_Bader_charge_e": 1.28, "cell's_moment_μB": 0, "film's_strain_energy_eV": 6.14, "atoms_within_3.6_Å_of_the_guest_xyz": "O -0.78 2.01 -0.28; O -1.35 0.15 1.73; O 1.73 1.29 0.47; O -0.12 -2.55 -0.52; Al -1.82 -2.05 -0.55; Al 1.66 -2.20 -1.06; O 1.69 1.52 -1.92; O -2.07 -0.95 -1.95; Al 0.53 2.72 -1.28; Al -0.77 1.71 2.47; Al 2.88 0.89 -0.81; N 0.80 0.63 3.00; Al 2.26 1.21 2.11; O -2.97 -1.51 0.67; N 3.19 -1.00 -0.70; Al -3.12 0.16 1.60; Al -2.05 2.64 -1.28"}, "hops": [{"top_eV": 1.71, "neighbours_at_the_top_Å": "O 2.35, O 2.41, O 2.49, O 2.63, O 2.68", "next_site_eV": 0.85, "neighbours_there_Å": "O 2.33, O 2.40, O 2.40, O 2.61, N 2.65, Al 2.83", "guest_moves_Å": 1.5, "film's_largest_move_Å": 1.6, "lesser_sites_passed": 1}, {"top_eV": 2.92, "neighbours_at_the_top_Å": "O 2.26, O 2.44, O 2.48, O 2.57, Al 3.11", "next_site_eV": 2.55, "neighbours_there_Å": "O 2.21, O 2.42, N 2.55, O 2.57, O 2.70, Al 2.81, Al 2.84", "guest_moves_Å": 4.1, "film's_largest_move_Å": 2.0, "lesser_sites_passed": 1}, {"top_eV": 3.34, "neighbours_at_the_top_Å": "O 2.27, O 2.32, N 2.33, O 2.54, O 2.70", "next_site_eV": 0.69, "neighbours_there_Å": "O 2.27, O 2.37, N 2.57, O 2.59, O 2.63, Al 2.80", "guest_moves_Å": 3.5, "film's_largest_move_Å": 2.2, "lesser_sites_passed": 2}, {"top_eV": 3.6, "neighbours_at_the_top_Å": "O 2.17, O 2.20, O 2.21, O 2.60, Al 2.79", "next_site_eV": 3.26, "neighbours_there_Å": "O 2.24, O 2.24, O 2.44, N 2.46, O 2.52", "guest_moves_Å": 2.9, "film's_largest_move_Å": 1.4}, {"top_eV": 3.48, "neighbours_at_the_top_Å": "O 2.19, O 2.34, O 2.42, N 2.50, O 2.63", "next_site_eV": 0.85, "neighbours_there_Å": "O 2.33, O 2.40, O 2.40, O 2.61, N 2.65, Al 2.83", "guest_moves_Å": 2.4, "film's_largest_move_Å": 1.7, "lesser_sites_passed": 3}, {"top_eV": 1.71, "neighbours_at_the_top_Å": "O 2.35, O 2.41, O 2.49, O 2.63, O 2.68", "next_site_eV": 0.29, "neighbours_there_Å": "O 2.52, O 2.54, O 2.56, Al 3.00", "guest_moves_Å": 1.4, "film's_largest_move_Å": 1.4}], "film's_bonds_changed_at_the_end": {"broken": {"Al–O": 1}, "made": {"Al–O": 1}}, "lasting_change_in_the_film_eV": 0.8}}}, "doubts": ["Some of these results are doubtful; see the notes after them."], "notes_on_the_results": {"doubts": ["In cell 2 the guest leaves the film damaged, so a lower way probably exists, which may be a collective one."]}, "run_times": ["further relaxations at one charge, in r²SCAN at the searches' cutoff, in our DFT code, 2 runs (113 atoms): 45 to 50 s each on one H100.", "a stretch of the search for hops, in r²SCAN at the searches' cutoff, in our DFT code, 4 runs (113 atoms): 316 to 1,081 s each on one H100.", "searches for saddles and their ends with a learned potential, and not DFT, 4 runs (113 atoms): 602 to 756 s each on one shared H100.", "saddles from proposed paths, in r²SCAN at the searches' cutoff, in our DFT code, 2 runs (113 atoms): 81 to 101 s each on one H100.", "single points in r²SCAN, with the search for lower states, in our DFT code, 8 runs (112 to 113 atoms): 78 to 322 s each on 8 vCPUs (AMD EPYC 9755).", "single points in r²SCAN, then r²SCAN+rVV10, then PBEsol, with the search for lower states, in our DFT code, 5 runs (113 atoms): 61 to 99 s each on 8 vCPUs (AMD EPYC 9755).", "single points in HSE06, then DD-PBE0, with the search for lower states, in our DFT code, 5 runs (113 atoms): 14 to 19 s each on one H100.", "relaxations of the film with the guest taken out, in r²SCAN at the searches' cutoff, in our DFT code, 2 runs (112 atoms): 247 to 514 s each on 4 vCPUs (AMD EPYC 9755)."]}